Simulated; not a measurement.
{"formula": "Zr6AuC4", "space_group": "Cmcm", "property": "Bader charges", "method": {"name": "r²SCAN, with Bader's analysis of the density", "program": "our DFT code", "known_error": "In our tests on over 100 crystals, our DFT code's and VASP's mean charges of an element differed by 0.01 e in the median, and by about 0.3 e at most, in perchlorates, where our DFT code's match a calculation with all the electrons."}, "notes": ["Sites are numbered by element in the order of the structure's list, and are given only where an element's atoms differ by 0.05 e or more.", "A Bader charge is not an oxidation state: in a salt it's usually smaller, and in an alloy it also counts how the atoms share the space.", "Our own script averages the atoms' charges, and gives any maximum of the density on a bond between two like atoms of a non-metal or metalloid to those atoms.", "Electrons between the atoms, as in an electride, count as an atom's unless the density has a maximum there.", "The values leave out spin–orbit coupling."], "structure": {"cell": {"a": 3.385, "b": 11.262, "c": 17.792}, "sites": [["Zr", "4a", 0, 0, 0], ["Zr", "4c", 0, 0.1477, 0.25], ["Zr", "8f", 0, 0.2755, 0.5772], ["Zr", "8f", 0, 0.4619, 0.149], ["Au", "4c", 0, 0.8374, 0.25], ["C", "8f", 0, 0.0894, 0.1217], ["C", "8f", 0, 0.3609, 0.0395]], "relaxed_in": "r²SCAN", "starting_structure": "a calculated one from the Alexandria database"}, "values": {"mean_charges_e": {"Zr": 1.76, "Au": -2.09, "C": -2.12}, "charges_of_unlike_sites_e": {"Zr1": 1.91, "Zr2": 1.35, "Zr3": 1.92, "Zr4": 1.73}, "mean_basin_volumes_Å3": {"Zr": 13.3, "Au": 28.6, "C": 15.2}}, "ground_state": {"method": "r²SCAN", "program": "our DFT code", "energy_above_hull_meV_per_atom": 0, "magnetic_order": "none"}, "run_times": {"this_property": ["Our DFT code, r²SCAN single point with Bader charges (22 atoms, 300 k-points): 24 s on 16 vCPUs (AMD EPYC)."]}}